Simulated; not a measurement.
{"subject": "A step of wet etching: the Ti–O bond of Ti(OH)₃–OTi(OH)₃, attacked in water by HF₂⁻, with no further water molecules", "context": "The cluster is a free molecule that stands for one site of TiO₂, with no lattice to hold it. A metal starts with at most four neighbours here, fewer than it has in many solids, and so may react far more easily than its film. Its levels include its uptake of water, which is taken to be fast, so they aren't like for like with a nonmetal's. It can take up only the case's own few waters, which it shares with any second metal, so it may still have too few. The etchant is met in buffered and dilute HF. Clusters and etchants are crossed systematically, so this needn't be a workable etch, and one step's rate isn't a film's etch rate.", "cluster_smiles": "[OH][Ti]([OH])([OH])[O:2][Ti:1]([OH])([OH])[OH]", "etchant_smiles": "[F-:3].F", "numbered_atoms": "1 is the centre, 2 leaves it, and 3 or an atom like it attacks. Protons on N, O, S and halogens are free to move, so the names are of the starting forms.", "total_charge": -1, "method": {"search": "A learned potential (OrbMol-v2), with a correction for the solvent that we fitted to DFT, searched at random for the complexes, intermediates and saddles, with protons passing directly or by way of the other molecules. It kept only paths on which the named etchant breaks the named bond, though a water may bind the centre too, and which leave the cluster's other bonds whole. So an attack by another of the molecules, on another bond or on a capping group may be faster. It also left out structures with a further bridge to a metal, which can be much lower. Most of that search ran on a quicker network that we taught to copy the potential, which then refined the lowest. A second search tried more of the waters on each metal, and other ways of sharing them and their protons, at the minima and saddles of the likelier paths, and a third did so again at those that then seemed to decide the barrier. DFT converged those that seemed clearly lower, and ωB97M-V chose among them. B3LYP-D4 binds each of a metal's ligands about 10 kJ/mol more weakly than ωB97M-V. That, and its liking for H₃O⁺, were then allowed for in choosing those forms, the paths and the side wells. All structures are closed shells, so no path by way of radicals, or of the solid's own electrons and holes, was searched.", "structures_and_vibrations": "B3LYP-D4 in PySCF, in a C-PCM continuum of water with SMD's radii (but at least 2 Å for metals), then converged the lowest candidates, followed each saddle downhill to both its ends by relaxations in short steps, and gave the vibrations, by differences of its forces. Its basis is def2-SVP on H to F, and def2-TZVP on heavier atoms without the main groups' f functions, with diffuse functions on N, chalcogens and halogens. Every structure, vibration and energy here is from DFT or beyond. ", "energies": "Final energies are single points by PySCF, in the def2-TZVPD basis with density fitting, in SMD's continuum of water at 25 °C, with SMD18's radii for Br and I and at least 2 Å for each metal. Elements past Kr have def2's scalar-relativistic core potentials, and there is no other relativity, no spin–orbit coupling and no counterpoise correction. The second continuum is C-PCM, with 1.2 times the van der Waals radii (1.32 Å for H, and at least 2.4 Å for metals) and no surface tensions. The values in a vacuum are on the same structures. There most ions with two or more negative charges don't bind their last electrons, which only the basis holds in. CCSD(T) is a composite estimate of its basis limit in a vacuum, with ωB97M-V's solvation energy added: Hartree–Fock in quadruple zeta, MP2's correlation extrapolated from triple and quadruple zeta (both by PySCF), and Psi4's DLPNO-CCSD(T) less its local MP2 in triple zeta, with its normal cut-offs, but for a tight one on pairs and looser ones on triples. The bases are jun-cc-pV(n+d)Z for H, B to F and Al to Cl, cc-pwCVnZ for the d block, and aug-cc-pwCVnZ less its highest diffuse shell for the heavier p block, with core potentials from Cu on. The d block's outer cores and the heavier p block's d shells are correlated, and other cores are frozen. On 14 small reactions of ours, the local approximation was 0.014 eV (0.6% of their mean size) from canonical CCSD(T) on average, and at most 0.04 eV (3%), and bound every complex a little too weakly. ωB97M-V was repeated in def2-QZVPPD, as a check of the basis. Psi4 repeated ωB97M-V as a second code, with PCMSolver's IEF-PCM on the same spheres, in the median of five tilings. It began from PySCF's orbitals in a small basis, and took from PySCF SMD's surface tensions and any core potentials' integrals.", "charges_and_bond_orders": "Charges, Wiberg's bond orders (both in intrinsic atomic orbitals) and frontier levels are ωB97M-V's in SMD. Atoms are numbered by their lines in that point's own structure, and angles are in degrees.", "free_energies": "A free energy adds to each method's energy the zero-point and thermal terms of a rigid rotor and harmonic oscillator, with Grimme's free-rotor entropy for soft modes, at 1 mol/L. Each state is the lowest arrangement that was found for it, with no symmetry number or entropy of conformers, so values are for one bond. Changes of conformer and of hydrogen bonds, the moves of protons away from an intermediate's centre or within the reactants' and products' complexes, and a metal's uptake of water are all taken to be fast.", "barriers_and_rates": "The barrier is the largest rise in free energy along the path, from the separate reactants, their complex, or any intermediate that is reached before that rise's top. B3LYP-D4, with estimated thermal terms, judges which minima off the path are so reached. But where such a minimum seemed deep enough to raise the barrier, and its way in lay within about 30 kJ/mol of that top, ωB97M-V at 25 °C settles it for all methods. Every method's barrier is along the path that is lowest by ωB97M-V, which needn't be its own lowest. Rates are Eyring's, with no tunnelling or recrossing. The continuum is that of pure water at 25 °C at every temperature, which is a rough stand-in for a hot or concentrated bath, and its own entropy is counted in the energy. Bringing molecules together costs a gas's entropy here, so a barrier from the separate reactants probably grows too fast with temperature, by roughly 15 kJ/mol in 100 K, and these rates give no reliable activation energy."}, "known_errors": "These calculations missed their check against measurements, in every method. On 31 measured rates of molecules in water, ωB97M-V's barriers are 13 kJ/mol (17%) off on average, which is over a hundredfold in rate. It orders 49 of 53 clearly different pairs of molecules' rates rightly, but its differences are about as far off as the measured ones are large. Against 19 etch rates of Si, Ge and their compounds, each taken as one site's barrier, it's 27 kJ/mol (30%) off, and orders only 16 of 21 clear pairs rightly, so it doesn't predict selectivities. Its 22 activation energies are 30 kJ/mol (51%) too low on average. No molecule tested an oxidation, fluoride's attack on Si, or any bond of Si or Ge but Si–O, and nothing tested HfO₂, ZrO₂, a low-k film or any III–V compound but AlN. For metals, ωB97M-V's barriers are 15 kJ/mol (29%) too low on average for eight exchanges on dissolved Al and Ga. Against nine etch rates of metals' oxides they are 44 (54%) too low, and order only 8 of 14 clear pairs rightly. The continuum alone hydrates a small ion too weakly, so with few waters the separate reactants lie too high, by tens of kJ/mol where there are none, and the levels above them are too low. The barrier can still be much higher, with so little water to carry a proton or hydrate the group that leaves. In our own tests, three new searches in place of the one, with an earlier and less thorough way of following them up, moved 102 barriers by 4 kJ/mol (6%) on average, 13 of them by over 10, and by at most 26. Converging and vibrating the structures again in a triple-zeta basis on every atom moved 21 smaller cases' barriers by 1.2 kJ/mol (1.4%) on average, and by at most 4. The forces leave out the grid's response. Adding it, on a finer grid, moved 34 structures' free energies by 0.3 kJ/mol on average (0.4% of a typical barrier), and by at most 3.", "separate_reactants": {"about": "The zero of every level is the cluster alone at 1 mol/L, and the etchant together with its waters at 1 mol/L, each in the continuum. Its metal has taken up no more water there, so the other levels include any that it then binds.", "cluster": {"centre": "Ti6", "centre's_charge": 1.53, "centre's_neighbours": [{"atoms": "Ti6–O5", "group": "O(Ti), which leaves", "length_ang": 1.803, "bond_order": 0.99, "charge": -0.75, "hydrogen_bonds_accepted": 0}, {"atoms": "Ti6–O7", "group": "OH", "length_ang": 1.813, "bond_order": 0.99, "charge": -0.79, "hydrogen_bonds_accepted": 0, "angle_from_the_leaving_atom": 113}, {"atoms": "Ti6–O8", "group": "OH", "length_ang": 1.843, "bond_order": 0.87, "charge": -0.8, "hydrogen_bonds_accepted": 1, "angle_from_the_leaving_atom": 102}, {"atoms": "Ti6–O9", "group": "OH", "length_ang": 1.822, "bond_order": 0.96, "charge": -0.8, "hydrogen_bonds_accepted": 0, "angle_from_the_leaving_atom": 112}], "highest_filled_eV": -11.124, "lowest_empty_eV": 0.459}, "etchant_with_its_waters": {"molecules": "HF₂⁻", "highest_filled_eV": -11.583}}, "mechanism": "binding first: the metal takes a new group, beside its waters or in place of one, and the bond breaks afterwards", "lowest_path_found": [{"point": "the reactants' complex", "molecules": "Ti₂H₆O₇ + HF₂⁻", "free_energy_at_25_C_kJ_per_mol": {"ωB97M-V": -13.2, "PBE0-D3(BJ)": -14.5, "r²SCAN-D4": -25.0, "LC-ωPBE-D3(BJ)": -5.9, "ωB97M-V in C-PCM": -7.8}, "energy_without_thermal_terms_by_ωB97M-V_kJ_per_mol": -67.7, "centre": "Ti6", "centre's_charge": 1.52, "centre's_neighbours": [{"atoms": "Ti6–O5", "group": "O(Ti), which leaves", "length_ang": 1.823, "bond_order": 0.91, "charge": -0.78, "hydrogen_bonds_accepted": 0}, {"atoms": "Ti6–O7", "group": "OH", "length_ang": 1.821, "bond_order": 0.96, "charge": -0.82, "hydrogen_bonds_accepted": 0, "angle_from_the_leaving_atom": 106}, {"atoms": "Ti6–O8", "group": "OH", "length_ang": 1.826, "bond_order": 0.97, "charge": -0.8, "hydrogen_bonds_accepted": 0, "angle_from_the_leaving_atom": 113}, {"atoms": "Ti6–O9", "group": "OH", "length_ang": 1.816, "bond_order": 0.98, "charge": -0.81, "hydrogen_bonds_accepted": 0, "angle_from_the_leaving_atom": 108}], "imaginary_modes_counted_as_real_per_cm": ["58i"]}, {"point": "saddle 1", "what": "Between the two ends of its descents, Ti6–F11 forms and H18 moves from F11 to F10.", "unstable_mode_per_cm": "99i", "that_mode_mostly_changes": ["Ti6–F11"], "free_energy_at_25_C_kJ_per_mol": {"ωB97M-V": -2.9, "PBE0-D3(BJ)": 1.4, "r²SCAN-D4": -12.0, "LC-ωPBE-D3(BJ)": 6.2, "ωB97M-V in C-PCM": -5.9}, "energy_without_thermal_terms_by_ωB97M-V_kJ_per_mol": -52.1, "centre": "Ti6", "centre's_charge": 1.5, "centre's_neighbours": [{"atoms": "Ti6–O5", "group": "O(Ti), which leaves", "length_ang": 1.821, "bond_order": 0.91, "charge": -0.77, "hydrogen_bonds_accepted": 0}, {"atoms": "Ti6–O7", "group": "OH", "length_ang": 1.84, "bond_order": 0.91, "charge": -0.82, "hydrogen_bonds_accepted": 0, "angle_from_the_leaving_atom": 116}, {"atoms": "Ti6–O8", "group": "OH", "length_ang": 1.824, "bond_order": 0.98, "charge": -0.79, "hydrogen_bonds_accepted": 0, "angle_from_the_leaving_atom": 106}, {"atoms": "Ti6–O9", "group": "OH", "length_ang": 1.826, "bond_order": 0.94, "charge": -0.82, "hydrogen_bonds_accepted": 0, "angle_from_the_leaving_atom": 111}, {"atoms": "Ti6–F11", "group": "FH", "length_ang": 2.633, "bond_order": 0.09, "charge": -0.59, "hydrogen_bonds_accepted": 0, "angle_from_the_leaving_atom": 80}], "other_changing_bonds": [{"atoms": "F10–H18", "length_ang": 1.24, "bond_order": 0.33}, {"atoms": "F11–H18", "length_ang": 1.064, "bond_order": 0.49}]}, {"point": "intermediate 1", "what": "an intermediate with the bond whole, and a new group other than water on the metal", "molecules": "Ti₂H₇O₇F + F⁻", "free_energy_at_25_C_kJ_per_mol": {"ωB97M-V": -38.5, "PBE0-D3(BJ)": -32.9, "r²SCAN-D4": -48.1, "LC-ωPBE-D3(BJ)": -31.1, "ωB97M-V in C-PCM": -41.9}, "energy_without_thermal_terms_by_ωB97M-V_kJ_per_mol": -99.6, "centre": "Ti6", "centre's_charge": 1.54, "centre's_neighbours": [{"atoms": "Ti6–O5", "group": "O(Ti), which leaves", "length_ang": 1.816, "bond_order": 0.94, "charge": -0.77, "hydrogen_bonds_accepted": 0}, {"atoms": "Ti6–O3", "group": "OH", "length_ang": 1.858, "bond_order": 0.87, "charge": -0.84, "hydrogen_bonds_accepted": 0, "angle_from_the_leaving_atom": 118}, {"atoms": "Ti6–O7", "group": "OH", "length_ang": 1.823, "bond_order": 0.97, "charge": -0.82, "hydrogen_bonds_accepted": 0, "angle_from_the_leaving_atom": 115}, {"atoms": "Ti6–O9", "group": "OH₂", "length_ang": 2.248, "bond_order": 0.26, "charge": -0.75, "hydrogen_bonds_accepted": 0, "angle_from_the_leaving_atom": 87}, {"atoms": "Ti6–F11", "group": "F", "length_ang": 1.834, "bond_order": 0.74, "charge": -0.54, "hydrogen_bonds_accepted": 0, "angle_from_the_leaving_atom": 99}]}, {"point": "saddle 2", "what": "Between the two ends of its descents, Ti6–F10 forms.", "unstable_mode_per_cm": "143i", "that_mode_mostly_changes": ["Ti6–F10"], "free_energy_at_25_C_kJ_per_mol": {"ωB97M-V": -17.5, "PBE0-D3(BJ)": -15.6, "r²SCAN-D4": -29.1, "LC-ωPBE-D3(BJ)": -10.6, "ωB97M-V in C-PCM": -21.6}, "energy_without_thermal_terms_by_ωB97M-V_kJ_per_mol": -78.6, "centre": "Ti6", "centre's_charge": 1.55, "centre's_neighbours": [{"atoms": "Ti6–O5", "group": "O(Ti), which leaves", "length_ang": 1.815, "bond_order": 0.93, "charge": -0.77, "hydrogen_bonds_accepted": 0}, {"atoms": "Ti6–O7", "group": "OH", "length_ang": 1.802, "bond_order": 1.02, "charge": -0.8, "hydrogen_bonds_accepted": 0, "angle_from_the_leaving_atom": 112}, {"atoms": "Ti6–O9", "group": "OH", "length_ang": 1.826, "bond_order": 0.95, "charge": -0.82, "hydrogen_bonds_accepted": 0, "angle_from_the_leaving_atom": 114}, {"atoms": "Ti6–F10", "group": "F", "length_ang": 2.714, "bond_order": 0.09, "charge": -0.68, "hydrogen_bonds_accepted": 3, "angle_from_the_leaving_atom": 84}, {"atoms": "Ti6–F11", "group": "F", "length_ang": 1.809, "bond_order": 0.79, "charge": -0.51, "hydrogen_bonds_accepted": 0, "angle_from_the_leaving_atom": 104}]}, {"point": "intermediate 2", "what": "an intermediate with the bond whole, and a new group other than water on the metal", "molecules": "Ti₂H₅O₆F₂⁻ + H₂O", "free_energy_at_25_C_kJ_per_mol": {"ωB97M-V": -66.9, "PBE0-D3(BJ)": -58.6, "r²SCAN-D4": -70.2, "LC-ωPBE-D3(BJ)": -60.8, "ωB97M-V in C-PCM": -70.4}, "energy_without_thermal_terms_by_ωB97M-V_kJ_per_mol": -136.3, "centre": "Ti6", "centre's_charge": 1.48, "centre's_neighbours": [{"atoms": "Ti6–O5", "group": "O(Ti), which leaves", "length_ang": 1.931, "bond_order": 0.63, "charge": -0.78, "hydrogen_bonds_accepted": 0}, {"atoms": "Ti6–O7", "group": "O", "length_ang": 1.672, "bond_order": 1.7, "charge": -0.77, "hydrogen_bonds_accepted": 1, "angle_from_the_leaving_atom": 108}, {"atoms": "Ti6–O9", "group": "OH₂", "length_ang": 2.195, "bond_order": 0.28, "charge": -0.73, "hydrogen_bonds_accepted": 0, "angle_from_the_leaving_atom": 84}, {"atoms": "Ti6–F10", "group": "F", "length_ang": 1.871, "bond_order": 0.64, "charge": -0.6, "hydrogen_bonds_accepted": 0, "angle_from_the_leaving_atom": 92}, {"atoms": "Ti6–F11", "group": "F", "length_ang": 1.879, "bond_order": 0.61, "charge": -0.61, "hydrogen_bonds_accepted": 0, "angle_from_the_leaving_atom": 139}]}, {"point": "saddle 3", "what": "Between the two ends of its descents, Ti6–O5 breaks.", "unstable_mode_per_cm": "77i", "that_mode_mostly_changes": ["O5–Ti6"], "free_energy_at_25_C_kJ_per_mol": {"ωB97M-V": -22.5, "PBE0-D3(BJ)": -6.8, "r²SCAN-D4": -21.3, "LC-ωPBE-D3(BJ)": -17.1, "ωB97M-V in C-PCM": -18.6}, "energy_without_thermal_terms_by_ωB97M-V_kJ_per_mol": -99.8, "centre": "Ti6", "centre's_charge": 1.46, "centre's_neighbours": [{"atoms": "Ti6–O5", "group": "O(Ti), which leaves", "length_ang": 2.82, "bond_order": 0.07, "charge": -0.8, "hydrogen_bonds_accepted": 1}, {"atoms": "Ti6–O7", "group": "O", "length_ang": 1.644, "bond_order": 1.91, "charge": -0.7, "hydrogen_bonds_accepted": 0, "angle_from_the_leaving_atom": 164}, {"atoms": "Ti6–O8", "group": "OH₂", "length_ang": 2.135, "bond_order": 0.33, "charge": -0.73, "hydrogen_bonds_accepted": 0, "angle_from_the_leaving_atom": 79}, {"atoms": "Ti6–O9", "group": "OH₂", "length_ang": 2.132, "bond_order": 0.32, "charge": -0.73, "hydrogen_bonds_accepted": 0, "angle_from_the_leaving_atom": 60}, {"atoms": "Ti6–F10", "group": "F", "length_ang": 1.877, "bond_order": 0.61, "charge": -0.58, "hydrogen_bonds_accepted": 1, "angle_from_the_leaving_atom": 88}, {"atoms": "Ti6–F11", "group": "F", "length_ang": 1.861, "bond_order": 0.66, "charge": -0.59, "hydrogen_bonds_accepted": 0, "angle_from_the_leaving_atom": 79}]}, {"point": "the products' complex", "molecules": "TiH₄O₃F₂ + TiH₃O₄⁻", "free_energy_at_25_C_kJ_per_mol": {"ωB97M-V": -34.8, "PBE0-D3(BJ)": -27.4, "r²SCAN-D4": -38.2, "LC-ωPBE-D3(BJ)": -30.2, "ωB97M-V in C-PCM": -34.8}, "energy_without_thermal_terms_by_ωB97M-V_kJ_per_mol": -102.2, "centre": "Ti6", "centre's_charge": 1.57, "centre's_neighbours": [{"atoms": "Ti6–O5", "group": "O(Ti), which leaves", "length_ang": 5.901, "bond_order": 0, "charge": -0.79, "hydrogen_bonds_accepted": 0}, {"atoms": "Ti6–O7", "group": "OH", "length_ang": 1.794, "bond_order": 1.06, "charge": -0.79, "hydrogen_bonds_accepted": 0}, {"atoms": "Ti6–O8", "group": "OH₂", "length_ang": 2.183, "bond_order": 0.3, "charge": -0.74, "hydrogen_bonds_accepted": 0}, {"atoms": "Ti6–O9", "group": "OH", "length_ang": 1.791, "bond_order": 1.07, "charge": -0.79, "hydrogen_bonds_accepted": 0}, {"atoms": "Ti6–F10", "group": "F", "length_ang": 1.854, "bond_order": 0.69, "charge": -0.57, "hydrogen_bonds_accepted": 0}, {"atoms": "Ti6–F11", "group": "F", "length_ang": 1.85, "bond_order": 0.68, "charge": -0.57, "hydrogen_bonds_accepted": 0}]}], "barrier": {"at_25_C_kJ_per_mol": {"ωB97M-V": 44.4, "PBE0-D3(BJ)": 51.8, "r²SCAN-D4": 48.9, "LC-ωPBE-D3(BJ)": 43.7, "ωB97M-V in C-PCM": 51.8}, "range_over_the_methods_kJ_per_mol": 8.1, "that_range_as_percent_of_ωB97M-V's_barrier": 18, "by_ωB97M-V_it_runs": "from intermediate 2 to saddle 3", "its_parts_by_ωB97M-V_kJ_per_mol": {"energy_in_a_vacuum": 56.2, "the_continuum": -19.7, "zero_point_energy": 2.7, "thermal_enthalpy": -3.8, "minus_T_times_entropy": 9.1}, "the_same_rise_by_the_structures'_B3LYP-D4_kJ_per_mol": 54.7, "the_same_rise_in_repeats_kJ_per_mol": {"ωB97M-V/def2-QZVPPD": 45.9, "ωB97M-V by Psi4": 44.4}}, "rates": [{"celsius": 25, "barrier_by_ωB97M-V_kJ_per_mol": 44.4, "log10_of_the_rate_per_second_with_1_mol_per_L_of_etchant": {"ωB97M-V": 5.0, "PBE0-D3(BJ)": 3.7, "r²SCAN-D4": 4.2, "LC-ωPBE-D3(BJ)": 5.1, "ωB97M-V in C-PCM": 3.7}}, {"celsius": 80, "barrier_by_ωB97M-V_kJ_per_mol": 45.8, "log10_of_the_rate_per_second_with_1_mol_per_L_of_etchant": {"ωB97M-V": 6.1, "PBE0-D3(BJ)": 5.0, "r²SCAN-D4": 5.4, "LC-ωPBE-D3(BJ)": 6.2, "ωB97M-V in C-PCM": 5.0}}], "ways_into_side_wells": [{"from": "intermediate 2", "to": "an intermediate with the bond whole, and a new group other than water on the metal", "point": "saddle 4", "what": "Between the two ends of its descents, H15 moves from O9 to O8 and H18 moves from O8 to O5.", "unstable_mode_per_cm": "884i", "that_mode_mostly_changes": ["O5–H18", "O8–H18"], "free_energy_at_25_C_kJ_per_mol": {"ωB97M-V": -9.7, "PBE0-D3(BJ)": -7.4, "r²SCAN-D4": -24.7, "LC-ωPBE-D3(BJ)": -7.9, "ωB97M-V in C-PCM": -10.0}, "energy_without_thermal_terms_by_ωB97M-V_kJ_per_mol": -63.9, "centre": "Ti6", "centre's_charge": 1.49, "centre's_neighbours": [{"atoms": "Ti6–O5", "group": "O(Ti), which leaves", "length_ang": 2.094, "bond_order": 0.4, "charge": -0.81, "hydrogen_bonds_accepted": 1}, {"atoms": "Ti6–O7", "group": "O", "length_ang": 1.678, "bond_order": 1.67, "charge": -0.79, "hydrogen_bonds_accepted": 1, "angle_from_the_leaving_atom": 97}, {"atoms": "Ti6–O9", "group": "OH", "length_ang": 1.995, "bond_order": 0.53, "charge": -0.87, "hydrogen_bonds_accepted": 1, "angle_from_the_leaving_atom": 83}, {"atoms": "Ti6–F10", "group": "F", "length_ang": 1.876, "bond_order": 0.61, "charge": -0.61, "hydrogen_bonds_accepted": 0, "angle_from_the_leaving_atom": 86}, {"atoms": "Ti6–F11", "group": "F", "length_ang": 1.884, "bond_order": 0.62, "charge": -0.61, "hydrogen_bonds_accepted": 0, "angle_from_the_leaving_atom": 159}], "other_changing_bonds": [{"atoms": "O5–H18", "length_ang": 1.259, "bond_order": 0.36}, {"atoms": "O8–H15", "length_ang": 1.068, "bond_order": 0.58}, {"atoms": "O8–H18", "length_ang": 1.166, "bond_order": 0.46}, {"atoms": "O9–H15", "length_ang": 1.421, "bond_order": 0.26}]}], "net_reaction": {"about": "That bond's reaction with the neutral reagent, between separate molecules in the continuum with no explicit water, each at 1 mol/L but for water, which is pure. Against eight measured equilibria, ωB97M-V's net reactions are 28 kJ/mol (109%) too favourable for the four in which HF replaces a borate's OH, and 6 (47%) off on average for the rest. Against the NBS tables (Wagman et al., J. Phys. Chem. Ref. Data 11, Suppl. 2, 1982), ωB97M-V in SMD hydrates a lone HF 14 kJ/mol (43%) too weakly, and a water 4 kJ/mol (16%) too strongly, which by itself makes the side with HF too high.", "smiles": "F + [OH][Ti]([OH])([OH])[O][Ti]([OH])([OH])[OH] >> [OH][Ti]([OH])([OH])[F] + [OH][Ti]([OH])([OH])[OH]", "free_energy_at_25_C_kJ_per_mol": {"ωB97M-V": -37.7, "PBE0-D3(BJ)": -33.2, "r²SCAN-D4": -36.6, "LC-ωPBE-D3(BJ)": -39.4, "CCSD(T)": -19.1, "ωB97M-V in C-PCM": -35.1}, "energy_without_thermal_terms_by_ωB97M-V_kJ_per_mol": -18.0}, "other_saddles_or_held_points": {"about": "These are the structures' own B3LYP-D4 energies, with no thermal terms, above the reactants' complex. None is on the paths above.", "list": [{"between": ["the products' complex", "an intermediate with the bond whole, and a new group other than water on the metal"], "is_a_saddle": true, "energy_kJ_per_mol": -15.7, "changing_bonds_ang": ["O–Ti 2.92"]}, {"between": ["the products' complex", "intermediate 1"], "is_a_saddle": true, "energy_kJ_per_mol": 23.4, "changing_bonds_ang": ["O–Ti 2.78", "O–H 1.26", "F–H 1.09"]}]}, "starts_in_the_search": 9594, "series": ["M(OH)₃–OM(OH)₃, in which what changes is the element M", "Ti(OH)₃–OTi(OH)₃ with each etchant"], "structures_ang": {"the separate cluster": ["O -1.790 0.089 1.139", "Ti -1.067 1.429 0.166", "O -0.587 2.858 1.194", "O -2.197 2.038 -1.131", "O 0.405 0.627 -0.563", "Ti 1.207 -0.985 -0.468", "O 2.856 -0.917 0.282", "O 0.030 -1.947 0.574", "O 1.415 -1.752 -2.107", "H -1.312 -0.775 1.121", "H -0.229 2.789 2.094", "H -2.827 1.477 -1.610", "H 3.134 -0.312 0.989", "H 0.258 -2.747 1.076", "H 0.703 -1.872 -2.757"], "the reactants' complex": ["O -1.447 1.641 0.916", "Ti -1.745 -0.120 0.583", "O -0.916 -1.082 1.891", "O -3.542 -0.442 0.562", "O -0.908 -0.538 -0.977", "Ti 0.804 -0.449 -1.597", "O 1.304 1.298 -1.475", "O 0.991 -1.079 -3.299", "O 1.849 -1.415 -0.468", "F 1.678 -0.178 1.971", "F 1.254 1.936 1.197", "H -0.505 1.905 1.043", "H 0.034 -0.867 2.041", "H -3.972 -1.211 0.154", "H 1.342 1.674 -0.564", "H 0.398 -0.870 -4.039", "H 1.900 -1.089 0.462", "H 1.482 0.887 1.599"], "saddle 1": ["O 0.595 2.994 -0.831", "Ti -0.627 1.694 -0.415", "O -2.249 2.072 -1.189", "O -0.912 1.604 1.357", "O 0.027 0.127 -1.044", "Ti 0.227 -1.635 -0.629", "O 1.866 -2.368 -1.032", "O -0.836 -2.539 -1.804", "O -0.512 -2.011 0.998", "F 0.484 -0.137 2.737", "F 1.964 -0.552 1.027", "H 0.842 3.714 -0.229", "H -2.339 2.320 -2.123", "H -0.418 0.978 1.955", "H 2.618 -2.165 -0.452", "H -1.768 -2.316 -1.958", "H -0.298 -1.452 1.778", "H 1.335 -0.329 1.855"], "intermediate 1": ["O 0.411 0.603 -3.082", "Ti 0.217 1.323 -1.402", "O 1.927 -2.218 1.465", "O -1.477 1.297 -0.872", "O 1.203 0.331 -0.226", "Ti 1.066 -0.576 1.340", "O -0.357 -0.105 2.378", "O 0.877 3.037 -1.463", "O -0.510 -1.819 0.327", "F -2.476 -0.265 0.811", "F 2.356 0.309 2.298", "H -0.252 0.025 -3.493", "H -1.378 -1.320 0.397", "H -1.932 0.690 -0.187", "H -0.343 -1.955 -0.618", "H 1.424 -3.034 1.320", "H 0.502 3.768 -0.946", "H -1.256 -0.090 1.954"], "saddle 2": ["O -0.064 0.160 -3.655", "Ti -0.115 0.784 -1.933", "O 0.130 2.609 -1.899", "O -1.660 0.423 -1.111", "O 1.165 -0.062 -0.955", "Ti 1.551 -0.881 0.619", "O 1.299 0.200 2.038", "O -1.196 0.245 3.081", "O 0.916 -2.588 0.748", "F -1.147 -1.042 0.858", "F 3.342 -1.129 0.573", "H -0.817 -0.242 -4.117", "H 0.758 3.050 -2.494", "H -1.551 -0.189 -0.299", "H -0.060 -2.488 0.826", "H -1.338 -0.255 2.228", "H -1.653 1.091 2.963", "H 0.442 0.314 2.531"], "intermediate 2": ["O -0.209 -1.974 1.245", "Ti -0.515 -1.516 -0.550", "O 1.031 -1.594 -1.493", "O -1.754 -2.632 -1.344", "O -1.069 0.142 -0.406", "Ti -0.629 1.811 0.458", "O 0.968 2.176 0.117", "O 2.502 0.671 -1.515", "O -0.237 0.525 2.193", "F -1.600 2.792 -0.805", "F -1.268 2.894 1.854", "H 0.461 -2.622 1.513", "H 1.612 -0.785 -1.556", "H -2.708 -2.456 -1.333", "H -0.846 0.649 2.937", "H 2.515 1.110 -2.379", "H -0.203 -0.452 1.999", "H 1.950 1.262 -0.934"], "saddle 3": ["O 0.954 -2.312 -0.723", "Ti -0.554 -1.330 -1.202", "O 0.039 0.233 -2.125", "O -1.727 -2.379 -2.199", "O -1.241 -0.666 0.199", "Ti 0.639 0.684 1.809", "O 1.450 1.819 2.679", "O 1.006 1.578 -0.096", "O -1.282 1.541 1.457", "F 1.890 -0.644 1.369", "F -0.225 -0.352 3.090", "H 1.413 -1.954 0.062", "H 0.684 1.113 -0.933", "H -1.304 2.358 0.933", "H -1.592 0.795 0.856", "H 0.598 0.129 -2.911", "H -2.674 -2.452 -2.011", "H 1.927 1.838 -0.254"], "the products' complex": ["O -1.644 0.399 -1.272", "Ti -1.872 -0.843 0.139", "O -0.594 -2.209 -0.144", "O -1.383 0.052 1.732", "O -3.427 -1.434 0.198", "Ti 2.139 0.528 0.166", "O 1.732 -1.034 -0.617", "O 0.759 1.436 -1.262", "O 1.066 1.017 1.514", "F 3.556 -0.075 1.198", "F 3.257 1.779 -0.612", "H -2.334 0.688 -1.886", "H -0.795 -3.134 -0.346", "H -1.956 0.199 2.498", "H 0.879 -1.545 -0.472", "H -0.181 1.077 -1.300", "H 0.121 0.698 1.649", "H 0.678 2.399 -1.184"], "saddle 4": ["O -3.184 0.599 0.575", "Ti -1.738 -0.539 0.545", "O -2.258 -2.057 -0.341", "O -1.110 -0.872 2.214", "O -0.321 0.209 -0.282", "Ti 1.320 1.161 0.606", "O 1.329 0.279 2.034", "O 0.600 -0.543 -2.369", "O 2.332 0.212 -0.828", "F 0.194 2.646 0.817", "F 2.828 2.277 0.768", "H -3.153 1.504 0.923", "H -1.903 -2.942 -0.164", "H -0.182 -0.526 2.334", "H 1.513 -0.290 -1.875", "H 0.565 -1.511 -2.448", "H 3.166 0.627 -1.093", "H 0.003 -0.232 -1.416"]}, "run_times": ["search by a learned potential (OrbMol-v2) plus a model of solvation, 5 runs (3 to 18 atoms): 32 to 1,236 s each on 16 vCPUs (AMD EPYC, Intel Xeon).", "convergence of saddles, with the descents to their ends, by B3LYP-D4 in C-PCM water, in PySCF, 7 runs (18 atoms): 384 to 769 s each on 8 vCPUs (AMD EPYC, Intel Xeon).", "relaxation of the lowest candidates by B3LYP-D4 in C-PCM water, in PySCF, 8 runs (15 to 18 atoms): 188 to 664 s each on 8 vCPUs (AMD EPYC, Intel Xeon).", "vibrations by B3LYP-D4 in C-PCM water, in PySCF, 10 runs (15 to 18 atoms): 313 to 975 s each on 16 vCPUs (AMD EPYC, Intel Xeon).", "def2-TZVPD single points in PySCF, in four functionals in SMD water, and in ωB97M-V also in C-PCM and a vacuum, 18 runs (2 to 18 atoms): 11 to 1,134 s each on 4 vCPUs (AMD EPYC, Intel Xeon).", "search by a learned potential (OrbMol-v2) plus a model of solvation, 4 runs (2 to 9 atoms): 11 to 205 s each on 4 vCPUs (AMD EPYC, Intel Xeon).", "relaxation of the lowest candidates by B3LYP-D4 in C-PCM water, in PySCF, 5 runs (2 to 9 atoms): 12 to 163 s each on 4 vCPUs (AMD EPYC).", "vibrations by B3LYP-D4 in C-PCM water, in PySCF, 4 runs (2 to 9 atoms): 6 to 149 s each on 4 vCPUs (AMD EPYC).", "ωB97M-V/def2-QZVPPD single point in SMD water, in PySCF, 9 runs (15 to 18 atoms): 283 to 464 s each on 8 vCPUs (AMD EPYC).", "ωB97M-V/def2-QZVPPD single point in SMD water, in PySCF (3 atoms): 9 s on 4 vCPUs (AMD EPYC)."]}